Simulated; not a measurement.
{"formula": "Ag6InCl12", "space_group": "R-3", "property": "orbital make-up of the electronic states", "method": {"name": "r²SCAN+rVV10, with Löwdin's projections of the states", "program": "our DFT code", "known_error": "In our tests on 61 crystals, our DFT code and VASP agreed within 0.05 eV on a centre and 1 point on a share nine times in ten, but another choice of orbitals often changes a share by 10 to 60% of itself, and typically moves a centre by 0.1 eV, or by 0.3 for an early metal's d and 0.7 for a metal's p."}, "notes": ["Our DFT code projects the states on free atoms' orbitals, made orthogonal by Löwdin's method, and our own script averages over energy, so counts and shares are approximate.", "A shell's centre is the mean energy of the middle 80% of its filled states, over all its element's atoms, and its marks are the means around their 10% and 90% points. Its count includes its share of the bonds, so a formally empty shell has one too.", "Energies are from the Fermi level, and states are counted down to −12 eV, or −17 for In 5s, In 5p and Cl 3p. A shell may have gaps between its marks, so its centre is a mean and needn't be a level. Weight in a distant band can pull a mark far out, and the centre too.", "Densities of states are of both spins, and are converged to about 5%, except beside narrow peaks and in dips. Those at the Fermi level are averaged over about 0.1 eV, so beside a steep edge they take in its tail.", "The rest of the states lies in shells that aren't named, such as most elements' outer s, or in no orbital, as between the atoms. Most metals' empty p shells aren't projected on, so their neighbours' counts and shares take in part of that weight.", "These states are calculated without spin–orbit coupling, which would split In 5p."], "caution": "The crystal's structure or ground state is in some doubt; see the notes after the results.", "structure": {"cell": {"a": 11.254, "c": 12.15}, "sites": [["Ag", "18f", 0.0157, 0.2576, 0.6417], ["In", "3a", 0, 0, 0], ["Cl", "18f", 0.0086, 0.1868, 0.3739], ["Cl", "18f", 0.001, 0.1824, 0.8793]], "relaxed_in": "r²SCAN+rVV10", "starting_structure": "a calculated one from the Alexandria database"}, "values": {"filled_shells": {"Ag 4d": {"electrons_per_atom": 9.7, "centre_eV": -2.85, "lower_mark_eV": -4.5, "upper_mark_eV": -1.2}, "In 5s": {"electrons_per_atom": 0.8, "centre_eV": -7.5, "lower_mark_eV": -15.4, "upper_mark_eV": -4.4}, "In 5p": {"electrons_per_atom": 1.4, "centre_eV": null, "lower_mark_eV": null, "upper_mark_eV": -2.4}, "Cl 3p": {"electrons_per_atom": 5.5, "centre_eV": -2.82, "lower_mark_eV": -4.9, "upper_mark_eV": -1.0}}, "states_at_the_fermi_level_per_eV_per_atom": 0.3, "mean_states_per_eV_per_atom_in_ranges_from_the_fermi_level": {"−1.5 to 0 eV": 0.82, "−0.3 to 0 eV": 0.23, "0 to 0.3 eV": 0.52, "0 to 1.5 eV": 0.1}, "shares_at_the_fermi_level_percent": {"Cl 3p": 58, "Ag 4d": 40, "the rest": 2}, "states_at_the_fermi_level_per_eV_per_atom_of_its_element": {"Ag 4d": 0.38, "In 5s": 0.002, "In 5p": 0.003, "Cl 3p": 0.27}}, "ground_state": {"method": "r²SCAN+rVV10", "program": "our DFT code", "energy_above_hull_meV_per_atom": 27, "magnetic_order": "none"}, "notes_on_the_results": {"notes": ["Part of In 5p lies far down, among the s bands, which pull its lower mark down to −15.0 eV, and can pull its centre too, which comes out at −8.44 eV, so neither is given as a value.", "Within 1.5 eV of the Fermi level the density of states, per eV and atom and averaged over about 0.1 eV, is highest (1.92) at −1.35 eV. Within 1.5 eV of the Fermi level it is lowest (0.000) at the upper end of that range.", "The remaining notes are on the crystal's structure and ground state.", "The crystal's relaxation moved far from the starting structure.", "The crystal's strongest bonds, judged by their lengths, formed layers before its relaxation, and now form a three-dimensional network.", "By the formula's charges, there are holes on its Ag or its anions, which r²SCAN+rVV10 may spread too far. So the real crystal may have moments or a gap, as most other salts with such holes do in our calculations."]}, "run_times": {"this_property": ["Our DFT code, r²SCAN+rVV10 single point with density of states (19 atoms, 5×5×5 k-mesh, 9×9×9 k-mesh for the density of states): 75 s on 16 vCPUs (Intel Xeon)."]}}